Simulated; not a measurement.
{"property": "how strain changes a hop's barrier", "host": "monoclinic ZrO2", "formula": "ZrO2", "defect": "an interstitial Ru", "symbol": "Ru_i", "method": "Plane-wave PAW DFT, in a supercell of 144 sites with one k-point away from Γ, Gaussian smearing of 0.01 eV and no symmetry, at 0 K and without vibrations, dispersion or spin–orbit coupling. The starts are the lowest form and the highest saddle of the lowest path for long-range travel that a search with elastic bands had found in r²SCAN, without strain and with an older build. r²SCAN relaxed the atoms to 0.005 eV/Å without strain, and to 0.01 at each strain of the series. The saddle, to twice those forces, came from a minimum-mode search that tested its curvature and order once but not its ends, and was mostly followed by relaxations across that mode and our own Newton steps along it. HSE06 and PBEsol each moved the atoms again, without strain. Each method has its own lattice and elastic constants, and its cutoff's middle is 570 eV in r²SCAN, 510 eV in HSE06 and 510 eV in PBEsol. Each relaxed cell was searched for lower electronic states, with an open shell's net spin held. A strained one starts from the unstrained structure and magnetic order, so another form may come lower under strain. Dipoles come from the stress less the perfect supercell's, averaged over the defect's own symmetry. Charged formation energies have Kumagai and Oba's correction, with r²SCAN's static permittivity and its slope in the strain. Their dipoles take the band edge's own slope, in place of the program's estimated offset. A barrier is a plain difference of energies.", "known_error": "This kind missed its check against measurements. The main methods missed five measured migration volumes, all small, by 93% of their mean size on average. Only one was in a host with a gap, germanium, where r²SCAN has the right sign but over twice the size. No saddle's anisotropy was checked. A migration volume can depend on the supercell's size, mostly in oxides and Ge. In r²SCAN a larger supercell changed 13 of 77 migration volumes by over 10% and 0.5 Å³, with a median of 19% among those. Ten of them were among the 32 in oxides, and two among the five in Ge.", "definitions": "Strain and stress are positive in tension. The conventional cell's a lies along x and its b in the plane of x and y, and tensors are listed as xx, yy, zz, yz, xz and xy. The elastic dipole is minus the formation energy's slope in the strain, with the atoms' chemical potentials fixed. The relaxation volume is that energy's slope in the pressure, where 1 Å³ is 6.24 meV/GPa. It's the crystal's change of volume at a fixed number of sites. An atom's listed neighbours are only its nearest, and may leave out bonds that are over about a tenth longer. A charged defect's values depend on where its electrons go, and have the Fermi level tied to the valence band's top unless they name the conduction band. Where a strain splits either edge, dipoles and slopes take its mean. The barrier is the saddle's energy over the lowest form's, which needn't lie beside it, and leaves out the defect's formation. The migration dipole is the saddle's less the mean over the lowest form's orientations, and a positive migration volume means that pressure raises the barrier. Under biaxial strain the crystal is a film on the named plane with a free face, and under uniaxial stress a bar along the named direction with free sides, both by linear elasticity.", "notes": ["Another saddle on the path lay within 0.15 eV of this one, and could become the highest under strain.", "This charge needn't be the stable one at a given Fermi level.", "Without strain, one such path runs only within one plane, or any equivalent one, and the search found none as low that spreads further.", "All the methods share a supercell and k-point that needn't have the host's symmetry. Where an unpaired electron has nearly equal orbitals to choose from, that can pick one or turn the dipole.", "At some strains the program doubted the state or energy of the saddle (changed_orbitals)."], "host_crystal": {"space_group": "P2_1/c", "a_b_c_Å": {"r²SCAN": [5.153, 5.225, 5.33], "HSE06": [5.15, 5.197, 5.323], "PBEsol": [5.128, 5.211, 5.296]}, "β_in_r²SCAN_degrees": 99.4, "volume_per_atom_Å3": {"r²SCAN": 11.8, "HSE06": 11.71, "PBEsol": 11.63}, "bulk_modulus_GPa": {"r²SCAN": 176, "HSE06": 203, "PBEsol": 170}, "elastic_constants_in_r²SCAN_GPa": {"C11": 320, "C12": 175, "C13": 88, "C15": 48, "C22": 399, "C23": 166, "C25": -6, "C33": 248, "C35": 9, "C44": 86, "C46": -10, "C55": 89, "C66": 130}, "band_gap_eV": {"r²SCAN": 4.15, "HSE06": 5.3, "PBEsol": 3.59}, "gap_under_pressure_meV_per_GPa": {"r²SCAN": 0.8, "HSE06": -3.6, "PBEsol": 6.0}}, "lowest_form": {"charge": 1, "net_spin_μB": 1, "structure_in_r²SCAN": {"point_group_within_0.04_Å": "-1", "in_words": "One Ru lies between the sites, with 4 O at 2.06 to 2.08 Å, 2 Zr at 2.54 Å and 2 Zr at 2.94 Å. The largest moments, in μB, are 0.82 on Ru.", "nearest_atoms_Å": ["Ru 0.00 0.00 0.00", "O -0.54 1.78 0.89", "O 0.54 -1.78 -0.89", "O 0.05 0.93 -1.86", "O -0.05 -0.92 1.86", "Zr -1.89 0.21 1.69", "Zr 1.89 -0.21 -1.69", "Zr -1.27 2.42 -1.07", "Zr 1.27 -2.42 1.07"]}, "Bader_charges_and_volumes_in_r²SCAN": "Ru +0.67 e and 14.1 Å³; the perfect host's O -1.34 e and 12.7 Å³; the perfect host's Zr +2.69 e and 10.0 Å³", "elastic_dipole_eV": {"r²SCAN": [9.6, 11.8, 8.8, 1.7, -5.6, -1.2], "HSE06": [9.9, 12.1, 9.2, 1.9, -5.6, -1.2], "PBEsol": [8.3, 9.9, 8.5, 2.0, -5.6, -1.2]}, "relaxation_volume_Å3": {"r²SCAN": 9.8, "HSE06": 8.6, "PBEsol": 9.7}, "relaxation_volume_with_the_Fermi_level_at_the_conduction_band_Å3": {"r²SCAN": 10.0, "HSE06": 8.1, "PBEsol": 10.7}}, "saddle": {"charge": 1, "net_spin_μB": 1, "structure_in_r²SCAN": {"point_group_within_0.04_Å": "1", "in_words": "One Ru has 2 O at 2.01 to 2.03 Å, 3 O at 2.35 to 2.38 Å, 1 Zr at 2.50 Å and 1 Zr at 2.75 Å, and lies 0.82 Å from a site of Zr, which in the perfect crystal has 7 neighbours at a mean 2.16 Å. One Zr lies between the sites, with 6 O at 2.02 to 2.25 Å and 1 Ru at 2.50 Å. The host's other largest moves are O by 0.63 Å and O by 0.48 Å. The largest moments, in μB, are 0.79 on Ru.", "nearest_atoms_Å": ["Zr -0.55 -0.36 1.06", "Ru 0.55 0.36 -1.06", "O -1.34 -0.97 -0.68", "O -0.27 0.45 -2.89", "O 2.28 1.28 -1.61", "O 1.00 -1.68 1.15", "O -0.92 1.57 0.37", "O -1.75 -1.88 1.87", "O -1.27 0.57 2.82", "O 1.31 0.88 1.25", "O 1.53 -1.69 -1.66", "Zr 0.82 2.19 -3.10"]}, "Bader_charges_and_volumes_in_r²SCAN": "Ru +0.74 e and 15.2 Å³; Zr +2.41 e and 9.7 Å³", "elastic_dipole_eV": {"r²SCAN": [8.0, 24.5, 11.9, 0.2, -0.4, -0.9], "HSE06": [9.3, 26.1, 14.3, -0.4, -1.2, -0.9], "PBEsol": [6.4, 22.1, 10.7, -0.1, 0.1, -0.8]}, "relaxation_volume_Å3": {"r²SCAN": 9.6, "HSE06": 11.1, "PBEsol": 8.6}, "relaxation_volume_with_the_Fermi_level_at_the_conduction_band_Å3": {"r²SCAN": 9.8, "HSE06": 10.5, "PBEsol": 9.6}}, "hop": {"largest_moves_between_its_ends": "Ru by (0.1, 1.4, 1.3) Å", "barrier_eV": {"r²SCAN": 2.92, "HSE06": 3.08, "PBEsol": 2.78}, "migration_dipole_eV": {"r²SCAN": [-1.5, 12.8, 3.1, 0.2, 5.2, -0.9], "HSE06": [-0.7, 14.0, 5.1, -0.4, 4.5, -0.9], "PBEsol": [-1.9, 12.2, 2.3, -0.1, 5.8, -0.8]}, "migration_volume_Å3": {"r²SCAN": -0.2, "HSE06": 2.4, "PBEsol": -1.1}, "slopes_of_the_barrier": {"meV_per_%_of_biaxial_strain": {"(0 0 1)": {"r²SCAN": -63, "HSE06": -66, "PBEsol": -62}}, "meV_per_%_of_strain_under_uniaxial_stress": {"[1 0 0]": {"r²SCAN": 100, "HSE06": 92, "PBEsol": 103}}}, "classical_rates_with_an_assumed_prefactor_of_1e13_per_s": {"at_400_°C": {"log10_of_hops_per_s": {"r²SCAN": -8.9, "HSE06": -10.0, "PBEsol": -7.8}, "factor_at_1_GPa_of_pressure": {"r²SCAN": 1.0, "HSE06": 0.77, "PBEsol": 1.1}, "range_of_the_methods_in_decades": 2.2}}}, "agreement_of_the_methods": "Each of the defect's volumes and slopes has 3 methods. Of the 7 that aren't close to zero, they differ on the sign of 1 (the migration volume), and their range is a median 12% of the largest size. With r²SCAN in a supercell of 288 sites with its own shape and k-point, the migration volume is 0.5 Å³ against -0.2, which differs by 6% of the host's volume per atom. Its dipole's components change by up to 0.7 eV and its principal values by 0.8, of at most 12.8. The barrier there is 2.96 eV against 2.92, a change of 1%.", "series_in_r²SCAN": {"hydrostatic_pressure": {"volume_change_%": [-1.5, 0.0, 1.5], "pressure_GPa": [2.44, 0.0, -2.84], "lowest_form": {"mean_distance_from_Ru_to_its_4_nearest_O_Å": [2.068, 2.07, 2.073]}, "saddle": {"mean_distance_from_Ru_to_its_2_nearest_O_Å": [2.019, 2.018, 2.017]}, "barrier_eV": [2.904, 2.918, 2.903]}, "biaxial_strain_on_(0 0 1)": {"strain_%": [-2.0, -1.0, 0.0, 1.0, 2.0], "stress_GPa": [-7.99, -4.03, 0.0, 3.92, 7.67], "volume_change_per_unit_strain": 0.99, "lowest_form": {"mean_distance_from_Ru_to_its_4_nearest_O_Å": [2.074, 2.072, 2.07, 2.068, 2.065]}, "saddle": {"mean_distance_from_Ru_to_its_2_nearest_O_Å": [2.012, 2.015, 2.018, 2.022, 2.021]}, "barrier_eV": [3.018, 2.975, 2.918, 2.852, 2.787]}, "uniaxial_stress_along_[1 0 0]": {"strain_%": [-1.0, 0.0, 1.0], "stress_GPa": [-2.08, 0.0, 2.22], "volume_change_per_unit_strain": 0.52, "lowest_form": {"mean_distance_from_Ru_to_its_4_nearest_O_Å": [2.073, 2.07, 2.068]}, "saddle": {"mean_distance_from_Ru_to_its_2_nearest_O_Å": [2.016, 2.018, 2.02]}, "barrier_eV": [2.821, 2.918, 3.019]}}, "run_times": ["r²SCAN relaxation and search for lower states of the perfect supercell, in the DFT code (144 atoms): 147 s on 8 vCPUs (AMD EPYC).", "r²SCAN relaxation and search for lower states, in the DFT code (145 atoms): 488 s on 8 vCPUs (AMD EPYC).", "r²SCAN relaxations and searches for lower states under strain of the perfect supercell, in the DFT code, 3 runs (144 atoms): 333 to 593 s each on 8 vCPUs (AMD EPYC).", "r²SCAN relaxations and searches for lower states under strain, in the DFT code (145 atoms): 4,030 s on 8 vCPUs (Intel Xeon).", "r²SCAN saddle search and search for lower states, in the DFT code (145 atoms): 3,064 s on 8 vCPUs (AMD EPYC).", "r²SCAN saddle searches and searches for lower states under strain, in the DFT code (145 atoms): 11,387 s on 8 vCPUs (Intel Xeon).", "HSE06 relaxation and search for lower states of the perfect supercell, in the DFT code (144 atoms): 37 s on one H200.", "HSE06 relaxation and search for lower states, in the DFT code (145 atoms): 40 s on one H200.", "HSE06 saddle search and search for lower states, in the DFT code (145 atoms): 43 s on one H200.", "PBEsol relaxation and search for lower states of the perfect supercell, in the DFT code (144 atoms): 89 s on 8 vCPUs (AMD EPYC).", "PBEsol relaxation and search for lower states, in the DFT code (145 atoms): 416 s on 8 vCPUs (Intel Xeon).", "PBEsol saddle search and search for lower states, in the DFT code (145 atoms): 184 s on 8 vCPUs (Intel Xeon).", "r²SCAN relaxation and search for lower states of the perfect supercell, in the DFT code (288 atoms): 646 s on 32 vCPUs (Intel Xeon).", "r²SCAN relaxation and search for lower states, in the DFT code (289 atoms): 590 s on 32 vCPUs (Intel Xeon).", "r²SCAN saddle search and search for lower states, in the DFT code (289 atoms): 609 s on 32 vCPUs (Intel Xeon)."]}